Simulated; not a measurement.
{"formula": "Y2MnHfO6", "space_group": "P2_1/c", "property": "altermagnetism and spin splitting", "method": {"name": "r²SCAN+U (U = 1.7 eV on Mn)", "program": "dft", "known_error": "Its classing of a given order agreed with a second analysis for all 137 antiferromagnets in our tests, so it is as sure as the calculated order and structure."}, "notes": ["These values belong to the calculated collinear order, which may well not be the real one, and another order would have others.", "The values leave out spin–orbit coupling.", "The remaining notes are on the crystal's structure and ground state.", "In our tests on oxides of divalent Mn or Ni, the gap in r²SCAN with a U was mostly too narrow, by up to 1.8 eV.", "r²SCAN+U can choose the wrong magnetic order, or give one to a crystal that really has none."], "structure": {"cell": {"a": 5.441, "b": 5.735, "c": 9.631, "beta": 122.97}, "sites": [["Y", "4e", 0.2187, 0.0626, 0.7432], ["Mn", "2a", 0, 0, 0], ["Hf", "2d", 0.5, 0, 0.5], ["O", "4e", 0.1319, 0.1892, 0.437], ["O", "4e", 0.2322, 0.7045, 0.4182], ["O", "4e", 0.4014, 0.0675, 0.2616]], "relaxed_in": "r²SCAN+U (U = 1.7 eV on Mn)", "starting_structure": "a calculated one from the Open Quantum Materials Database"}, "values": {"is_altermagnet": false, "largest_spin_moment_within_a_sphere_μB": 4.19, "best_other_order_less_best_altermagnet_meV_per_magnetic_atom": -1.4}, "ground_state": {"method": "r²SCAN+U", "program": "dft", "energy_above_hull_meV_per_atom": 42, "magnetic_order": "antiferromagnetic"}, "notes_on_the_results": {"notes": ["In the calculated order, spins are parallel out to 5.44 Å, and opposed in half of the Mn–Mn pairs at 5.60 Å and in half at 5.70 Å. The real crystal's pattern can be another.", "It isn't an altermagnet, since a translation takes one spin's atoms to the other's, which makes the two spins' bands the same at every k-point. Of the orders that were searched, the best altermagnet lies 1.4 meV per Mn higher. That compares the best order of each sort on the structure and k-points of the search's rougher runs, and so leaves out what each gains by relaxing."]}}